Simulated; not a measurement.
{"formula": "FePO4", "space_group": "P2_1/c", "property": "magnetic ground state among collinear orders", "method": {"name": "r²SCAN+U (U = 2.5 eV on Fe)", "program": "dft", "known_error": "On oxides and halides with a U in our tests, it told rightly whether a magnet has a net moment or is an antiferromagnet in 158 of 184, missed measured ordered moments by 0.3 μB on average, and gave an order to 10 of 11 that really have none. Its competing phases and elements may have used any of our builds. Put on one zero, their energies agreed within 0.13 meV per atom in nine of ten, but about one magnetic run in fifty ended in another state."}, "notes": ["The moments are spins alone, and a site's is that within a sphere whose radius is about 0.4 of its atom's shortest bond.", "A label such as O1 counts that element's sites, in the structure's order.", "A crystal with this formula and space group has been made, but this one began from another, predicted structure, and needn't have the same arrangement of atoms.", "In our tests on oxides, the gap in r²SCAN with a U missed measured ones by 0.5 eV on average, and was about as often too wide as too narrow."], "caution": "Some of these results are doubtful; see the notes after them.", "structure": {"cell": {"a": 5.253, "b": 10.071, "c": 9.488, "beta": 119.64}, "sites": [["Fe", "4e", 0.187, 0.178, 0.4546], ["P", "4e", 0.1416, 0.6194, 0.8352], ["O", "4e", 0.0807, 0.6554, 0.9731], ["O", "4e", 0.1046, 0.1692, 0.8279], ["O", "4e", 0.1646, 0.032, 0.3266], ["O", "4e", 0.4309, 0.685, 0.8695]], "relaxed_in": "r²SCAN+U (U = 2.5 eV on Fe)", "starting_structure": "a calculated one from the Alexandria database"}, "values": {"magnetic_order": "antiferromagnetic", "kind_of_order_is_decided_in_this_method": true, "net_moment_μB_per_formula_unit": 0.0, "site_moments_μB": {"Fe": [3.85, -3.85], "O1": [0.11, -0.11], "O2": [0.1, -0.1], "O3": [0.11, -0.11], "O4": [0.1, -0.1]}, "list_of_orders": [{"order": "the ground state's order (spins opposed in none of the Fe–Fe pairs at 4.37 Å, all at 4.65 Å and all at 4.96 Å)", "energy_meV_per_magnetic_atom": -21}, {"order": "spins opposed in none of the Fe–Fe pairs at 4.37 Å, all at 4.65 Å and half at 4.96 Å", "energy_meV_per_magnetic_atom": -17.5}, {"order": "spins opposed in all of the Fe–Fe pairs at 4.37 Å, all at 4.65 Å and none at 4.96 Å", "energy_meV_per_magnetic_atom": -17.4}, {"order": "spins opposed in all of the Fe–Fe pairs at 4.37 Å, none at 4.65 Å and none at 4.96 Å", "energy_meV_per_magnetic_atom": -16.5}, {"order": "parallel spins", "energy_meV_per_magnetic_atom": 0}]}, "ground_state": {"method": "r²SCAN+U", "program": "dft", "energy_above_hull_meV_per_atom": 35}, "notes_on_the_results": {"notes": ["By their coarse meshes of k-points, the list's energies can be several meV off.", "The crystal lies 35 meV per atom above another structure of this formula, one from the Materials Project in space group P-1.", "Another structure of this formula, a measured one (COD 1518115) in space group P3_121, lies 19 meV per atom below the crystal.", "Spins are parallel out to 4.37 Å, and opposed in all of the Fe–Fe pairs at 4.65 Å and in all at 4.96 Å. The spins form alternating (102) layers, 2.5 Å apart.", "This is the lowest state found from 14 collinear starts. The list's distances and energies, per Fe, are from rougher runs with fewer k-points, on the structure relaxed from parallel spins. With the full k-points, and relaxed only where that promised a gain, this state lies 21 meV per Fe below parallel spins. Relaxing this order promised next to no gain, so its structure is the one to which the parallel start relaxed. The list leaves out further states, from −15.8 up."]}}